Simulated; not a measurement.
{"formula": "BaAl2O4", "space_group": "P6_322", "property": "piezoelectric response", "method": {"name": "r²SCAN, from the Berry phases and stresses of strained cells, the Born charges and the vibrations at Γ, at 0 K", "program": "dft", "known_error": "In our tests of r²SCAN on three crystals like wurtzite, d₃₃ was 2 to 20% from the measured one, and a soft crystal's coefficients, or those whose electrons' and atoms' parts largely cancel, can be much further off."}, "notes": ["The coefficients are the independent ones of one domain, in Voigt's notation, with x along a and y in the plane of a and b. e is for a held strain, and d for a free crystal.", "The remaining notes are on the crystal's structure and ground state.", "The gap in r²SCAN is typically 20 to 30% too narrow, by our tests."], "caution": "Some of these results are doubtful; see the notes after them.", "structure": {"cell": {"a": 5.203, "c": 8.894}, "sites": [["Ba", "2b", 0, 0, 0.25], ["Al", "4f", "1/3", "2/3", 0.0541], ["O", "2c", "1/3", "2/3", 0.25], ["O", "6g", 0.6463, 0, 0]], "relaxed_in": "r²SCAN", "starting_structure": "a calculated one from the Materials Project"}, "values": {"largest_longitudinal_e_C_per_m2": null, "largest_longitudinal_d_pC_per_N": null, "largest_shear_d_pC_per_N": null, "size_of_hydrostatic_d_pC_per_N": null, "largest_longitudinal_g_mV_m_per_N": null, "largest_thickness_coupling_k2_percent": null, "largest_shear_thickness_coupling_k2_percent": null, "largest_clamped_film_e31f_C_per_m2": null, "largest_harvesting_figure_GPa": null, "e_C_per_m2": null, "d_pC_per_N": null}, "ground_state": {"method": "r²SCAN", "program": "dft", "energy_above_hull_meV_per_atom": 0, "magnetic_order": "none"}, "notes_on_the_results": {"notes": ["The numbers that follow are only as calculated, and are too unsure to count as results. A small error in the forces would change the coefficients e by more than a quarter, mostly through the vibration at 63 cm⁻¹. That vibration's kinetic energy is 91% O.", "Piezoelectric stress coefficient, with x along a and y in the plane of a and b: e₁₄ = 0.83 C/m². Strain coefficient, for a free crystal, as calculated but too unsure to count: d₁₄ = 30.2 pC/N.", "Elastic constants, with the atoms free and no field: C₁₁ = 148, C₁₂ = 67.9, C₁₃ = 50.3, C₃₃ = 225 and C₄₄ = 27.4 GPa.", "Its symmetry allows a shear response alone, and no longitudinal one. Of e₁₄, 0.00 comes from the electrons with the atoms held, and +0.83 from the atoms' shifts, to which the vibration at 63 cm⁻¹ (91% O, by kinetic energy) gives +1.19.", "A plate's most nearly longitudinal thickness vibration has a coupling k² of under 0.1%, however the plate is cut. A shear thickness vibration's k² is too unsure to count as a result, since a small error in the forces would change it by more than a quarter.", "A clamped film's transverse coefficient e₃₁,f is too unsure to count as a result, since a small error in the forces would change it by more than a quarter.", "The strain coefficients d are too unsure to count one by one, since together they would change by more than a quarter with C₁₁, C₂₂, … C₆₆ each 1 GPa stiffer and the vibrations stiffer by their likely error. Most of that change comes from the vibrations, the lowest of which is at 63 cm⁻¹. So stiffened, the largest shear coefficient would be 18.0 pC/N. The crystal isn't polar, so an equal pressure on all sides gives no polarisation.", "Those oversensitive figures came out as follows: the shear k² 4.5%, e₃₁,f 0.83 C/m², e₃₁,f²/ε 6.0 GPa and the largest shear coefficient 30.2 pC/N."]}, "run_times": {"this_property": ["r²SCAN DFPT Γ-point phonons, permittivity and Born charges with their ground state (14 atoms, 75 k-points): 64 s on 16 vCPUs (AMD EPYC).", "r²SCAN single point with Berry-phase polarisation, 5 runs (14 atoms, 75 k-points): 17 to 55 s each on 4 vCPUs (Intel Xeon), summing to 2.9 min.", "Together these used 29 vCPU-minutes."]}}